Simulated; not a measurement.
{"formula": "Hg3O2(SO4)", "space_group": "P3_121", "property": "refractive index and optical absorption", "method": {"name": "r²SCAN+rVV10 by independent particles, moved to HSE06's gap, without excitons, local fields, phonons or spin–orbit coupling", "program": "dft", "known_error": "In our tests on 54 crystals with direct gaps over 1.2 eV, it missed the refractive index measured below the gap by 3% on average, while Abbe numbers were about a quarter too high, and absorption near the edge was often only half the measured."}, "notes": ["Local fields would lower the index and the absorption most for light polarised perpendicular to its layers. In our tests on four layered semiconductors, that index less the one within the layers was 0.2 to 0.6 too high, so a large birefringence may be half the real one, and a small one many times too small or of the wrong sign. If p, d or f levels of Hg form a band edge, spin–orbit coupling mixes them, which can brighten a weak or forbidden transition, though not one that parity forbids, and can shrink the spread between polarisations.", "The onsets share the error of HSE06's gap. In our tests on 150 semiconductors to which it gave 1 to 4 eV, HSE06 missed the measured gap by 0.3 eV on average, and was up to about 1 eV too narrow in ionic ones."], "caution": "Some of these results are doubtful; see the notes after them.", "values": {"refractive_index_at_long_wavelengths": 2.0, "electronic_permittivity": 4.0, "refractive_index_at_589_nm": 2.06, "refractive_index_at_589_nm_by_polarisation": {"across c": 2.11, "along c": 1.97}, "birefringence_at_long_wavelengths": 0.135, "birefringence_at_589_nm": 0.143, "abbe_number": null, "onset_of_direct_absorption_at_1_per_μm_eV": 2.68, "onset_above_band_gap_eV": 0.52, "onset_of_direct_absorption_at_10_per_μm_eV": 4.48, "direct_absorption_at_589_nm_per_μm": 0, "efficiency_of_an_ideal_solar_cell_0.5_μm_thick_by_direct_absorption_percent": 7.7}, "structure": {"cell": {"a": 7.06, "c": 10.008}, "sites": [["Hg", "3a", 0.2933, 0, "1/3"], ["Hg", "6c", 0.1916, 0.6843, 0.0173], ["S", "3a", 0.7711, 0, "1/3"], ["O", "6c", 0.0302, 0.1912, 0.9281], ["O", "6c", 0.1129, 0.7036, 0.7657], ["O", "6c", 0.1507, 0.6725, 0.285]], "relaxed_in": "r²SCAN+rVV10", "starting_structure": "a calculated one from the Materials Project"}, "ground_state": {"method": "r²SCAN+rVV10", "program": "dft", "energy_above_hull_meV_per_atom": 0, "magnetic_order": "none"}, "notes_on_the_results": {"notes": ["Every transition is moved up by 1.13 eV, which makes the least direct gap 2.36 eV, as in HSE06. The band gap in HSE06 is 2.16 eV, and without phonons nothing is absorbed between the two.", "The transition across r²SCAN+rVV10's least direct gap, at Γ, is forbidden or nearly so: its Kane energy 2|p|²/m is under 0.01 eV. The first transition at that point whose mean Kane energy is 1 eV or more lies 1.94 eV higher.", "Direct absorption that is under 1 per μm, but can still matter in a thick piece, begins at the least direct gap of 2.36 eV.", "Some polarisation reaches 1 per μm at 2.60 eV, and at 2.74 eV all of them do, a spread of 0.14 eV. By axis, it is first reached at 2.74 eV across c and 2.60 eV along c.", "Up to 9 eV, the mean ε₂, smoothed by 0.1 eV, has a peak of 3.0 at 6.1 eV.", "The mean index rises by 0.0694 from 656 to 486 nm, for an Abbe number of 15.3, which doesn't count, since the crystal absorbs at or near those wavelengths.", "Sunlight (AM1.5G) offers 11.3 mA/cm² above the band gap of 2.16 eV, of which a film 500 nm thick on a mirror, with no reflection at its front, absorbs 4.5 by direct transitions. With only the radiative loss of a perfect absorber with that gap, a film's efficiency would be 7.7%.", "Spin–orbit coupling, which is left out, narrows the least direct gap by 0.07 eV, and may move the onsets by as much.", "The remaining notes are on the crystal's structure and ground state.", "At its size, the gap in r²SCAN+rVV10 is typically 20 to 40% too narrow, by our tests, and can be under half the real one."]}, "run_times": {"this_property": ["HSE06 single point with band energies (30 atoms, 36 k-points, bands at 3 k-points): 2.4 min on 16 vCPUs (Intel Xeon).", "r²SCAN+rVV10 single point with independent-particle optics (30 atoms, 48 k-points, 245 bands, k·p interpolation between the k-points): 3.4 min on 4 vCPUs (Intel Xeon).", "r²SCAN+rVV10 single point with independent-particle optics (30 atoms, 48 k-points, 1 k-point for the optics, 39 empty bands): 99 s on 4 vCPUs (Intel Xeon).", "Together these used 59 vCPU-minutes."]}}